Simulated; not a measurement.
{"formula": "K3Lu(PO4)2", "space_group": "P2_1/m", "property": "effective masses", "method": {"name": "r²SCAN without spin–orbit coupling or phonons, as the bare bands' conductivity masses, averaged over each edge's carriers at 300 K", "program": "The DFT code and BoltzTraP2 26.3.1", "known_error": "We have no test on bands as narrow as its holes', whose masses depend strongly on the functional, and whose real carriers often hop as small polarons, while in our tests the electrons' masses of 12 semiconductors were 8% off HSE06's."}, "notes": ["A carrier's mass is the harmonic mean over directions.", "The distance to the next band is the least at one k-point, among the states within 0.1 eV of the edge.", "r²SCAN puts lutetium's filled 4f level too high, so it may form the valence top here or mix into it, where a real crystal's doesn't.", "Coordinates of k are in the reciprocal axes of the conventional cell.", "The remaining notes are on the crystal's structure and ground state.", "The gap in r²SCAN is typically 20 to 30% too narrow, by our tests."], "caution": "Some of these results are doubtful; see the notes after them.", "values": {"electron_mass_mₑ": 0.52, "electron_masses_by_direction_mₑ": {"at 24° from a": 0.5, "along b": 0.52, "at 14° from [101]": 0.53}, "electron_density_of_states_mass_mₑ": 0.51, "effective_density_of_conduction_states_at_300_K_per_cm3": 9.1e+18, "conduction_bottom_at": "Γ", "distance_to_the_next_conduction_band_eV": 0.64, "hole_mass_mₑ": 10, "hole_masses_by_direction_mₑ": {"along a": 7.8, "along b": 9.9, "normal to the ab plane": 15}, "hole_density_of_states_mass_mₑ": 16, "effective_density_of_valence_states_at_300_K_per_cm3": 1.6e+21, "valence_top_at": "zone-boundary point k = (0.5, 0, 0)", "distance_to_the_next_valence_band_eV": 0.0}, "structure": {"cell": {"a": 7.359, "b": 5.597, "c": 9.274, "beta": 90.89}, "sites": [["K", "2e", 0.0029, 0.25, 0.1915], ["K", "2e", 0.2962, 0.25, 0.9202], ["K", "2e", 0.8644, 0.25, 0.5862], ["Lu", "2e", 0.5078, 0.25, 0.2871], ["P", "2e", 0.3173, 0.25, 0.5726], ["P", "2e", 0.726, 0.25, 0.9077], ["O", "2e", 0.2122, 0.25, 0.4269], ["O", "2e", 0.519, 0.25, 0.5335], ["O", "2e", 0.6672, 0.25, 0.067], ["O", "2e", 0.9326, 0.25, 0.8962], ["O", "4f", 0.2693, 0.0254, 0.662], ["O", "4f", 0.3519, 0.525, 0.1686]], "relaxed_in": "r²SCAN", "starting_structure": "a calculated one from the Materials Project"}, "ground_state": {"method": "r²SCAN", "program": "dft", "energy_above_hull_meV_per_atom": 0, "magnetic_order": "none"}, "notes_on_the_results": {"notes": ["HSE06 puts the valence top at zone-boundary point k = (0.5, 0, −0.5), so the holes' masses may differ from these."]}, "run_times": {"this_property": ["r²SCAN single point with band energies, 5 runs (28 atoms, 24 k-points): from 15 s (bands at 46 k-points) to 57 s (bands at 320 k-points) on 16 vCPUs (AMD EPYC), summing to 2.8 min.", "r²SCAN single point with band energies (28 atoms, 24 k-points, bands at 1 k-point): 17 s on 4 vCPUs (AMD EPYC).", "BoltzTraP2, band interpolation and Boltzmann transport (28 atoms, 9 bands, 483 irreducible k-points): 10 s on 4 vCPUs (Intel Xeon).", "Together these used 47 vCPU-minutes."]}}